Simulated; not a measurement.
{"formula": "MgCoGa", "space_group": "Imma", "property": "plasma frequency and Fermi velocity", "method": {"name": "r²SCAN", "program": "The DFT code and BoltzTraP2 26.3.1", "known_error": "In our tests on 28 metals, its plasma frequencies missed the measured ones by 13% in the median and were mostly too high, most of all in the magnets Fe and FeSn, at 1.7 and 2.6 times the measured."}, "notes": ["BoltzTraP2 interpolated the bands from 343 irreducible k-points. The sums over the Fermi surface are at 300 K, without spin–orbit coupling. The plasma frequency is Drude's, unscreened. All electrons are taken to have one mean free path λ, which isn't calculated. Correlations that make electrons heavier are left out.", "These are the figures of the magnetic order that is given, and can change much with that order.", "The remaining notes are on the crystal's structure and ground state.", "r²SCAN can give a metal moments that are too large, or that the real one lacks, and can choose the wrong order."], "values": {"plasma_frequency_eV": 4.68, "rms_fermi_velocity_1e5_m_per_s": 5.73, "resistivity_times_mean_free_path_1e-16_ohm_m2": 16.1, "lowest_plasma_frequency_eV": 4.24, "highest_plasma_frequency_eV": 4.97, "resistivity_times_mean_free_path_along_best_axis_1e-16_ohm_m2": 14.7, "resistivity_times_mean_free_path_along_worst_axis_1e-16_ohm_m2": 17.0, "spin_polarisation_of_current_percent": 56}, "structure": {"cell": {"a": 4.958, "b": 5.108, "c": 6.933}, "sites": [["Mg", "4e", 0, 0.25, 0.6158], ["Co", "4c", 0.25, 0.25, 0.25], ["Ga", "4a", 0, 0, 0]], "relaxed_in": "r²SCAN", "starting_structure": "a calculated one from the Open Quantum Materials Database"}, "ground_state": {"method": "r²SCAN", "program": "dft", "energy_above_hull_meV_per_atom": 0, "magnetic_order": "ferromagnetic"}, "notes_on_the_results": {"notes": ["The plasma frequency is 4.97 eV along c, 4.79 along b and 4.24 along a, with a root mean square of 4.68.", "The resistivity times λ is 14.7 × 10⁻¹⁶ Ω m² along c, 16.7 along b and 17.0 along a, with a harmonic mean of 16.1.", "The mean plasma frequency is 4.13 eV for the majority spin and 2.19 eV for the minority spin, which add in squares. In these sums the two spins have 0.13 and 0.24 states per eV and atom, with root-mean-square velocities of 8.63 and 3.32 × 10⁵ m/s. With one relaxation time, the current's spin polarisation is 56%, in favour of the majority spin."]}, "run_times": {"this_property": ["r²SCAN single point with band energies, 3 runs (6 atoms, 1,024 k-points, spin-polarised): from 14 s (bands at 320 k-points) to 18 s (bands at 343 k-points) on 16 vCPUs (AMD EPYC), summing to 48 s.", "BoltzTraP2, band interpolation and Boltzmann transport, 2 runs (6 atoms): 19 s (8 bands, 343 irreducible k-points) and 20 s (9 bands, 171 irreducible k-points) on 4 vCPUs (Intel Xeon).", "Together these used 15 vCPU-minutes."]}}